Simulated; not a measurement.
{"formula": "Rb3Ti2Br9", "space_group": "Cmc2_1", "property": "band gap and magnetic moments under pressure", "method": {"name": "r²SCAN+U+rVV10 (U = 1.4 eV on Ti), from cells of slightly less and more volume with the shape and atoms relaxed, at 0 K", "program": "dft", "known_error": "In our tests of r²SCAN on nine mostly stiff crystals without moments, the gap's dE/d ln V was on average 1.0 eV from the measured one and its dE/dP 7 meV per GPa, though a soft crystal's error per GPa can be many times that, and those tests say nothing of a magnet's slopes."}, "notes": ["The remaining notes are on the crystal's structure and ground state.", "In our tests on five chlorides and bromides, the gap in r²SCAN with a U was up to 1.5 eV too narrow.", "r²SCAN+U+rVV10 can choose the wrong magnetic order, or give one to a crystal that really has none.", "A U can give moments to a compound with one d electron that really has none, as it does the metal SrVO₃, and VO₂, whose ions really pair.", "With a U, an order of the d orbitals can distort a crystal far more than it really does."], "caution": "Some of these results are doubtful; see the notes after them.", "values": {"gap_slope_with_pressure_meV_per_GPa": -77.5, "gap_slope_with_log_volume_eV": 1.29, "least_direct_gap_slope_with_log_volume_eV": 1.23, "log_moment_slope_with_log_volume": 0.08, "hydrostatic_bulk_modulus_GPa": 16.6}, "structure": {"cell": {"a": 7.363, "b": 12.902, "c": 18.626}, "sites": [["Rb", "4a", 0, 0.0068, 0], ["Rb", "4a", 0, 0.3241, 0.3219], ["Rb", "4a", 0, 0.338, 0.6792], ["Ti", "4a", 0, 0.3366, 0.094], ["Ti", "4a", 0, 0.3431, 0.9086], ["Br", "4a", 0, 0.1679, 0.1633], ["Br", "4a", 0, 0.1779, 0.836], ["Br", "4a", 0, 0.4992, 0.5047], ["Br", "8b", 0.2412, 0.2579, 0.9995], ["Br", "8b", 0.2465, 0.0869, 0.6641], ["Br", "8b", 0.2477, 0.4268, 0.8377]], "relaxed_in": "r²SCAN+U+rVV10 (U = 1.4 eV on Ti)", "starting_structure": "a calculated one from the Materials Cloud three-dimensional crystals database, as copied in the data set Massive Atomic Diversity"}, "ground_state": {"method": "r²SCAN+U+rVV10", "program": "dft", "energy_above_hull_meV_per_atom": 0, "band_gap_eV": 1.47, "magnetic_order": "ferromagnetic", "kind_of_order_is_decided_in_this_method": false}, "notes_on_the_results": {"notes": ["With 2% less and more volume (steps of 0.02 in ln V), and the shape and atoms relaxed, in the same magnetic order, the pressure changes by +0.35 and −0.31 GPa, which is a bulk modulus of 16.6 GPa. Each 1% of volume changes a by 0.31%, b by 0.31% and c by 0.39%.", "The r²SCAN+U+rVV10 gap changes by −26 meV when squeezed and by +25 meV when stretched, so dE/d ln V is 1.29 eV and dE/dP is −77.5 meV per GPa.", "The least direct gap changes by −25 meV when squeezed and by +24 meV when stretched, so its dE/d ln V is 1.23 eV and its dE/dP is −73.8 meV per GPa.", "The integral of the spin density's size, which is 0.17 μB per atom, changes by −0.17% when squeezed and by +0.16% when stretched, so d ln m/d ln V is 0.08. The net moment doesn't change.", "Its elastic constants didn't settle whether the structure is mechanically stable, and these results are for it with its symmetry kept.", "The remaining notes are on the crystal's structure and ground state.", "The crystal's relaxation began in space group P6_3/mmc with 28 atoms in the primitive cell, and didn't keep that symmetry.", "The magnetic order is undecided, since the lowest states are too close to rank with confidence.", "The gap depends on the order: in r²SCAN+U+rVV10 and on the same k-points, another state, with opposed spins and no net moment, has a gap that is 0.07 eV wider."]}, "run_times": {"this_property": ["r²SCAN+U+rVV10 relaxation in a fixed cell, 6 runs (28 atoms, 50 k-points, spin-polarised): from 86 s (1 step) to 4.5 min (5 steps) on 16 vCPUs (AMD EPYC), summing to 17 min.", "r²SCAN+U+rVV10 single point with band energies, 3 runs (28 atoms, 50 k-points, bands at 29 k-points, spin-polarised): 62 s to 1.7 min each on 16 vCPUs (AMD EPYC), summing to 4.5 min.", "Together these used 5.8 vCPU-hours."]}}